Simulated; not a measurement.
{"formula": "InGaTeSe", "space_group": "P3m1", "property": "electronic permittivity and Born charges", "method": {"name": "HSE06 perturbation theory, with the ions held, on the structure from r²SCAN+rVV10", "program": "dft", "known_error": "In our tests of HSE06 on 19 crystals without moments, the electronic permittivity was typically 2% from the measured one, and at worst 35% too low."}, "notes": ["The indices and the reflectance, at normal incidence, hold well below the gap and above the vibrations, and the polarisability is by Clausius and Mossotti's relation. A single permittivity is a mean over directions, and the single index and the reflectance follow from the mean electronic permittivity. The principal indices are listed lowest first, and the birefringence is their spread.", "Tensors have x along a and y in the plane of a and b, and a Born tensor is that of the atom at its site's listed position, with a row for each direction of the field.", "The structure's stability wasn't tested in HSE06.", "The values leave out spin–orbit coupling."], "caution": "Some of these results are doubtful; see the notes after them.", "values": {"electronic_permittivity": 8.37, "refractive_index": 2.89, "principal_refractive_indices": [2.839, 2.919, 2.919], "birefringence": 0.081, "reflectance_below_the_gap": 0.236, "electronic_polarisability_Å3_per_formula_unit": 20.3, "electronic_permittivity_tensor": [[8.52, 0, 0], [0, 8.52, 0], [0, 0, 8.06]], "born_charges_e": [{"site": "In", "mean": 1.85, "tensor": [[2.3, 0, 0], [0, 2.3, 0], [0, 0, 0.95]]}, {"site": "Ga", "mean": 2.01, "tensor": [[2.6, 0, 0], [0, 2.6, 0], [0, 0, 0.83]]}, {"site": "Te", "mean": -1.76, "tensor": [[-2.15, 0, 0], [0, -2.15, 0], [0, 0, -0.96]]}, {"site": "Se", "mean": -2.11, "tensor": [[-2.75, 0, 0], [0, -2.75, 0], [0, 0, -0.82]]}]}, "structure": {"cell": {"a": 4.052, "c": 8.402}, "sites": [["In", "1a", 0, 0, 0], ["Ga", "1a", 0, 0, 0.3099], ["Te", "1b", "1/3", "2/3", 0.8202], ["Se", "1c", "2/3", "1/3", 0.4328]], "relaxed_in": "r²SCAN+rVV10", "starting_structure": "a calculated one from the Alexandria database"}, "ground_state": {"method": "r²SCAN+rVV10", "program": "dft", "energy_above_hull_meV_per_atom": 97, "magnetic_order": "none"}, "notes_on_the_results": {"notes": ["The field's first k-mesh was too coarse, so HSE06's response is from a finer one.", "Where the gap without exact exchange is narrow or closed, as it is here, HSE06's electronic permittivity can be far off.", "The remaining notes are on the crystal's structure and ground state.", "In r²SCAN+rVV10, a gap as narrow as this crystal's is often half the real one, or less."]}, "run_times": {"this_property": ["HSE06 single point (4 atoms, 81 k-points): 16 s on 16 vCPUs (Intel Xeon).", "HSE06 DFPT permittivity and Born charges with their ground state (4 atoms, 81 k-points): 2.1 min on 16 vCPUs (AMD EPYC).", "HSE06 DFPT permittivity and Born charges with their ground state (4 atoms, 300 k-points, 1,440-point non-uniform k-mesh for the field's response in a reduced basis, 18-point k-mesh for the exact exchange in that response): 20 min on 32 vCPUs (Intel Xeon).", "Together these used 11 vCPU-hours."]}}